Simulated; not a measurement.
{"step": "Ru(dmbd)(CO)* → Ru(CO)* + dmbd*", "abbreviations": {"dmbd": "2,3-dimethylbutadiene, C6H10"}, "face": "Ru(0001)", "about": "Part of a network of reactions for the thermal atomic layer deposition of Ru on itself. The slab was cut from the crystal at rev-vdW-DF2's lattice (a = 2.711, c = 4.276 Å), and is 6.4 Å thick, with its lowest 50% of atoms held. In rev-vdW-DF2's tests of this slab with Cl, CO and an adatom, a finer k-mesh than the energies' moved an energy of adsorption by up to 0.01 eV (0.5%), a wider cell (where the site was the same) by 0.01 eV (0.6%), and more held layers by 0.07 eV (3.3%), where the percentages are of those energies' mean size.", "method": "Plane-wave PAW DFT in our DFT code. rev-vdW-DF2 made the structures and vibrations, from starts that learned potentials proposed, and r²SCAN+rVV10, optB88-vdW and RPBE are single points on those structures. optB88-vdW is close kin to rev-vdW-DF2, so their agreement shows little, and RPBE has no dispersion, so it binds large fragments too weakly. A star marks what is adsorbed. Each fragment is alone in its cell on a clean face, where a film that grows is crowded and rough. Energies are electronic, with no zero-point energy unless they say so. The slab is Ru64, with its lowest 32 atoms held, in a cell of 1.02 nm² by 25 Å, with a dipole correction. Its k-mesh is 2×2 shifted for structures and 3×3 shifted for energies, which are extrapolated from a Gaussian smearing of 0.2 eV. Each energy had a search for lower electronic states. rev-vdW-DF2's also tested for a magnet, and the other methods have spin only where it found one. Wavenumbers are with the slab held still, so by the reduced mass the stretch of a bond to one of its atoms is too low, by up to about half where that atom is much the lighter. Reactants and products are each at their lowest found, and apart, from runs that aren't among those timed here. Atoms count as bonded within 1.22 times the sum of their covalent radii plus 0.1 Å, and hollows of different stacking aren't told apart.", "search": "The learned potential PET-MAD began 32 scans, and refined the lowest, which it also tried at 24 other places. Another learned potential climbed from 32 copies of the lowest tops. A second search began from a low pose of Ru(dmbd)(CO)* that DFT had relaxed. DFT tried 3 of the lowest paths, and a lower one may exist. Moves between sites and conformers are taken to be faster than the step. One calculator jumped between all these structures, which is the likely cause of any warning on its trajectory's energy.", "known_errors": ["Against 15 barriers of small molecules on Ru, Rh, Ir and NiAl, derived from measurements (three are those of functionals that match molecular beams, one of them RPBE), the mean absolute error was 0.41 eV (46% of the mean size) in rev-vdW-DF2, 0.50 (55%) in r²SCAN+rVV10, 0.35 (39%) in optB88-vdW and 0.16 (18%) in RPBE. On average rev-vdW-DF2 put the 7 from the gas 0.56 eV (77%) too low, the 5 splittings on the surface 0.29 eV (31%) too low and the 3 recombinations 0.28 eV (22%) too high. In rev-vdW-DF2, 29 differences between them of over 0.2 eV (0.87 on average) were 58% off, and 86% had the right sign. So rev-vdW-DF2 missed our pass mark (0.2 eV and 25%, with differences under 50% off and 85% right in sign). RPBE met it. Trends between faces are barely tested. No measured case had a halogen, a precursor or a large ligand, or was on Mo or a silicide.", "In all 26 whole reactions that were checked against tabulated enthalpies (of metal halides, carbonyls and RuO₄), all four methods put the way from the gaseous precursor to the film too far uphill, by a mean 1.6 to 1.9 eV a molecule (47% to 57% of the mean size). Their spread doesn't show this error, and how it's shared among the steps is unknown.", "A random 162 steps were searched again on PET-MAD alone, about three times as hard and from another seed. In rev-vdW-DF2 its top was over 0.1 eV lower (about 14% of a typical barrier) in 24, and that much higher in 11. Only 10 of the lower ones were converged saddles that lead to the products, and those were at most 0.5 eV lower.", "As a test of the program alone, VASP made r²SCAN+rVV10 single points on the same structures for 1099 steps of smaller fragments without spin. Its barriers differed from our DFT code's by a mean 0.004 eV (0.6% of their mean size), and by at most 0.03."], "outcome": "On the lowest proposed path DFT found no saddle, and its start relaxed straight to the products. The top is no stationary point: DFT relaxed it with its reacting coordinates held where PET-MAD's path was highest, and with springs on any other bond within the adsorbate that was about to part.", "top_above_the_reactants_eV": {"r²SCAN+rVV10": 0.67, "optB88-vdW": 0.67, "RPBE": 0.78}, "reaction_energy_eV": {"rev-vdW-DF2": 0.01, "r²SCAN+rVV10": 0.01, "optB88-vdW": 0.17, "RPBE": 0.14, "range": "0.16 eV, of values near zero (0.16 eV without RPBE)", "signs": "too near zero to tell"}, "rates": {"about": "By transition-state theory, at kT/h over the highest in free energy of the top and the two sides, with no tunnelling, diffusion or count of equivalent paths. Where two fragments meet, a constant is per site, and is to be multiplied by both coverages. The adsorbate's atoms vibrate harmonically on a rigid slab, with imaginary modes and those under 50 cm⁻¹ raised to that, which understates the entropy of what is loosely bound.", "°C": [200, 300, 400], "forward": {"rev-vdW-DF2_zero_point_change_to_the_top_eV": -0.02, "rev-vdW-DF2_prefactor_over_the_top_at_300_°C_per_s": "2.2e+12", "log10_rate_constant_per_s": {"rev-vdW-DF2": [5.8, 6.9, 7.7], "r²SCAN+rVV10": [5.4, 6.6, 7.5], "optB88-vdW": [5.5, 6.7, 7.5], "RPBE": [4.3, 5.7, 6.7], "range": [1.5, 1.2, 1.0], "range_without_RPBE": [0.4, 0.3, 0.2]}}, "backward": {"rev-vdW-DF2_zero_point_change_to_the_top_eV": 0.02, "rev-vdW-DF2_prefactor_over_the_top_at_300_°C_per_s": "8.1e+12", "log10_rate_constant_per_s": {"rev-vdW-DF2": [6.1, 7.3, 8.1], "r²SCAN+rVV10": [5.7, 7.0, 7.9], "optB88-vdW": [7.4, 8.4, 9.1], "RPBE": [5.9, 7.1, 8.0], "range": [1.7, 1.4, 1.2], "range_without_RPBE": [1.7, 1.4, 1.2]}}}, "in_rev-vdW-DF2": {"apart": {"Ru(dmbd)(CO)*": "Ru to 3 Ru; C to 1 Ru (×2); C to 2 Ru", "Ru(CO)*": "Ru to 3 Ru; C to 1 Ru", "dmbd*": "C to 2 Ru; H to 1 Ru (×2); C to 1 Ru (×2); C to 3 Ru"}, "along_the_path": {"top": {"eV_against_the_top_on_the_structures_mesh": 0.0, "parting_Ru1–C6_Å": 3.0, "bonded": "Ru to 3 Ru; C to 2 Ru; H to 1 Ru; C to 1 Ru (×3)"}, "after": {"eV_against_the_top_on_the_structures_mesh": -0.29, "parting_Ru1–C6_Å": 2.87, "bonded": "Ru to 3 Ru; C to 2 Ru; H to 1 Ru; C to 1 Ru (×4)"}}, "at_the_top": {"bonds_to_the_slab_Å": {"Ru1–Ru(s)": [2.41, 2.48, 2.52], "C2–Ru(s)": [2.22, 2.3], "H3–Ru(s)": [1.93], "C5–Ru(s)": [2.31], "C10–Ru(s)": [2.21], "C11–Ru(s)": [2.22]}, "own_bonds_Å": {"C2–H3": 1.15, "C2–C5": 1.45, "C5–C6": 1.51, "C5–C10": 1.48, "C10–C11": 1.46, "C10–C14": 1.52, "Ru1–C18": 1.9, "C18–O19": 1.16}, "bader_charge_e": -0.55, "bader_charges_e": {"Ru1": 0.15, "C2": -0.26, "C5": -0.06, "C6": 0.02, "C10": -0.08, "C11": -0.21, "C14": 0.01, "C18": 0.84, "O19": -1.12}, "work_function_eV": {"clean": 5.3, "with_it": 4.43}, "d_band_centre_of_the_bonded_atoms_when_clean_eV": -1.46, "largest_move_of_a_slab_atom_Å": 0.2, "wavenumbers_cm-1": "15i 53 63 82 103 116 132 170 193 203 252 284 310 318 323 355 372 382 438 441 459 481 528 674 702 716 868 901 931 955 977 988 1003 1094 1124 1160 1250 1293 1335 1349 1380 1386 1391 1410 1423 1433 1916 2386 2755 2885 2889 2901 2940 2951 2970 3005 3030", "structure_Å": "Ru1 0.00 0.00 1.82; C2 0.45 -4.67 1.85; H3 1.22 -5.54 1.90; H4 -0.45 -5.04 2.36; C5 0.97 -3.39 2.28; C6 0.10 -2.63 3.27; H7 0.33 -2.96 4.30; H8 -0.97 -2.80 3.07; H9 0.29 -1.53 3.28; C10 2.42 -3.10 2.27; C11 3.44 -4.11 2.03; H12 4.43 -3.84 2.42; H13 3.22 -5.18 2.22; C14 2.91 -1.90 3.05; H15 3.95 -1.67 2.80; H16 2.86 -2.11 4.14; H17 2.32 -0.99 2.85; C18 -0.03 1.35 3.17; O19 -0.05 2.25 3.90; Ru(s) 1.49 -0.91 0.02; Ru(s) 0.07 1.63 0.05; Ru(s) -1.40 -0.98 0.03; Ru(s) 0.09 -3.29 0.15; Ru(s) 1.39 -5.64 -0.02; Ru(s) 2.82 -3.21 0.10"}}, "notes": ["Another path has a saddle in rev-vdW-DF2, at +0.38 eV from this top."], "run_times": ["a search for a fragment's poses with the learned potential PET-MAD (83 atoms): 289 s on 16 vCPUs (AMD EPYC).", "a search for a step's saddles with the learned potential PET-MAD, 3 runs (83 atoms): 1,369 to 1,873 s each on 16 vCPUs (AMD EPYC, Intel Xeon).", "rev-vdW-DF2 search for a saddle and its ends in our DFT code, with the learned potential PET-MAD choosing the steps, 3 runs (83 atoms): 619 to 760 s each on 16 vCPUs (AMD EPYC).", "rev-vdW-DF2 relaxation of a slab in our DFT code (64 atoms): 29 s on 16 vCPUs (AMD EPYC).", "rev-vdW-DF2 single point on a slab in our DFT code, with a search for lower electronic states, 3 runs (64 to 83 atoms): 18 to 319 s each on 16 vCPUs (AMD EPYC).", "r²SCAN+rVV10 single point on a slab in our DFT code, with a search for lower electronic states, 2 runs (64 to 83 atoms): 115 to 122 s each on 16 vCPUs (AMD EPYC).", "optB88-vdW single point on a slab in our DFT code, with a search for lower electronic states, 2 runs (64 to 83 atoms): 35 to 56 s each on 16 vCPUs (AMD EPYC).", "RPBE single point on a slab in our DFT code, with a search for lower electronic states, 2 runs (64 to 83 atoms): 31 to 53 s each on 16 vCPUs (AMD EPYC).", "searches for saddles and their ends with a learned potential, and not DFT (83 atoms): 17 s on one shared H100.", "rev-vdW-DF2 force constants of an adsorbate by finite differences in our DFT code, 4 runs (83 atoms): 348 to 472 s each on 16 vCPUs (AMD EPYC)."]}